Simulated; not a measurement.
{"step": "CO2* → CO* + O*", "covered_by": "CO*, 10 in the cell, or 9.4 a nm²", "face": "Rh(211)", "about": "Part of a network of reactions for the thermal atomic layer deposition of Rh on itself. The slab was cut from the crystal at rev-vdW-DF2's lattice (a = 3.811 Å), and is 8.4 Å thick, with its lowest 50% of atoms held. It has (111) terraces three atoms wide, between (100) steps. In rev-vdW-DF2's tests of this slab with Cl, CO and an adatom, a finer k-mesh than the energies' moved an energy of adsorption by up to 0.02 eV (1.3%), a wider cell (where the site was the same) by 0.006 eV (0.4%), and more held layers by 0.03 eV (1.7%), where the percentages are of those energies' mean size. The clean slab has no moment in rev-vdW-DF2, but r²SCAN+rVV10 has a magnetic state that is 2 meV an atom lower, which isn't used.", "method": "Plane-wave PAW DFT in our DFT code. rev-vdW-DF2 made the structures and vibrations, from starts that learned potentials proposed, and r²SCAN+rVV10, optB88-vdW and RPBE are single points on those structures. optB88-vdW is close kin to rev-vdW-DF2, so their agreement shows little. RPBE has no dispersion, so it binds large fragments too weakly, to the slab and to each other. A star marks what is adsorbed. Energies are electronic, with no zero-point energy unless they say so. PET-MAD ran with D3 dispersion. The slab is Rh72, with its lowest 36 atoms held, in a cell of 1.07 nm² by 25 Å, with a dipole correction. Its k-mesh is 2×2 shifted for structures and 3×3 for energies, which are extrapolated from a Gaussian smearing of 0.2 eV. Each energy had a search for lower electronic states. rev-vdW-DF2's also tested for a magnet, and the other methods have spin only where it found one. In a bond or a structure the slab's atoms are marked (s) and the layer's (l), and z is from the slab's highest atom under the layer alone. Atoms count as bonded within 1.22 times the sum of their covalent radii plus 0.1 Å, and hollows of different stacking aren't told apart. Wavenumbers are with the slab held still, so by the reduced mass the stretch of a bond to one of its atoms is too low, by up to about half where that atom is much the lighter. The layer is held still too, so the stretch of a heavy atom's bond to one of its light atoms can be several times too low. The layer's copies are spectators, and whatever the equation names is added to them. Every structure has that same count, which stay whole on the slab but are arranged anew, and its energy is taken against the layer alone, as its own search arranged it, which needn't be the lowest way. What is added can squeeze the spectators into the rest of a small cell, which can cost more than on a wide face at this coverage. Only a metal atom that is added, bare or in a complex, may bond to spectators, and not if one of its ligands is their like. Any other bond to one counts as another species, and so as another step. Whether such a layer would form, or last at a process's temperature, isn't tested here. Each reactant and product is at its lowest found, in a cell of its own with the whole layer.", "the_layer_alone_in_rev-vdW-DF2": {"copies_by_their_bonds": {"C to 2 Rh": 7, "C to 1 Rh": 2, "C to 3 Rh": 1}}, "search": "The learned potential PET-MAD began 18 scans and 40 guesses with the bonds half made, tried tops in 64 further arrangements of the spectators, and refined the lowest. DFT tried 3 of its lowest paths, and a lower one may exist. Moves between sites, of the spectators too, are taken to be faster than the step.", "known_errors": ["Against 15 barriers of small molecules on Ru, Rh, Ir and NiAl, derived from measurements (three are those of functionals that match molecular beams, one of them RPBE), the mean absolute error was 0.41 eV (46% of the mean size) in rev-vdW-DF2, 0.50 (55%) in r²SCAN+rVV10, 0.35 (39%) in optB88-vdW and 0.16 (18%) in RPBE. On average rev-vdW-DF2 put the 7 from the gas 0.56 eV (77%) too low, the 5 splittings on the surface 0.29 eV (31%) too low and the 3 recombinations 0.28 eV (22%) too high. In rev-vdW-DF2, 29 differences between them of over 0.2 eV (0.87 on average) were 58% off, and 86% had the right sign. So rev-vdW-DF2 missed our pass mark (0.2 eV and 25%, with differences under 50% off and 85% right in sign). RPBE met it. Trends between faces are barely tested. No measured case had a halogen, a precursor or a large ligand, or was on Mo or a silicide.", "That check is of clean faces. Among spectators only two values were checked, water's binding among O on Ru and CO's barrier to burning among O on Rh (with 0.44 of a layer, against the measured 0.5), and the mean absolute error was 0.18 eV (20% of the mean size) in rev-vdW-DF2, 0.33 (37%) in r²SCAN+rVV10, 0.18 (21%) in optB88-vdW and 0.27 (30%) in RPBE. These are too few for a pass.", "A lower arrangement may exist. A fragment that is no step's reactant has seldom had such a start.", "Of 161 random states and tops on covered faces, a search twice as long from another seed found one lower by over 0.1 eV for 29 (18%), by 1.12 eV at most, and only a higher one for 25. It found one for 1 of the 2 that had none.", "In 14 random cases with no spin in the narrower cells, VASP's r²SCAN+rVV10 gave the saddles' heights over their two ends within 0.008 eV of this program's on average (1.0% of their mean size), and 0.04 eV at worst."], "outcome": "The top is a saddle that was converged on DFT's forces, with a negative curvature along its mode. DFT relaxations from its two sides gave the structures before and after it. Those could stop at 0.05 eV/Å, so either may be a shelf and no true minimum.", "top_above_the_reactants_eV": {"covered": {"rev-vdW-DF2": 1.32, "r²SCAN+rVV10": 1.23, "optB88-vdW": 1.4, "RPBE": 2.31, "range": "1.08 eV, 69% of their mean size (0.17 eV without RPBE)"}, "clean": {"rev-vdW-DF2": 0.61, "r²SCAN+rVV10": 0.68, "optB88-vdW": 0.59, "RPBE": 0.57}}, "top_above_the_free_molecule_eV": {"covered": {"rev-vdW-DF2": 1.13, "r²SCAN+rVV10": 0.95, "optB88-vdW": 1.17, "RPBE": 2.52, "range": "1.57 eV, 109% of their mean size (0.22 eV without RPBE)", "signs": "agree"}, "clean": {"rev-vdW-DF2": -0.08, "r²SCAN+rVV10": -0.37, "optB88-vdW": -0.02, "RPBE": 0.94}}, "top_above_the_products_eV": {"covered": {"rev-vdW-DF2": 0.98, "r²SCAN+rVV10": 1.07, "optB88-vdW": 0.9, "RPBE": 0.92, "range": "0.17 eV, 18% of their mean size (0.17 eV without RPBE)"}, "clean": {"rev-vdW-DF2": 1.23, "r²SCAN+rVV10": 1.14, "optB88-vdW": 1.29, "RPBE": 1.63}}, "reaction_energy_eV": {"covered": {"rev-vdW-DF2": 0.34, "r²SCAN+rVV10": 0.16, "optB88-vdW": 0.5, "RPBE": 1.39, "range": "1.23 eV, 206% of their mean size (0.34 eV without RPBE)", "signs": "agree"}, "clean": {"rev-vdW-DF2": -0.62, "r²SCAN+rVV10": -0.47, "optB88-vdW": -0.7, "RPBE": -1.05}}, "rise_of_the_top_from_the_clean_face_eV": {"rev-vdW-DF2": 1.21, "r²SCAN+rVV10": 1.32, "optB88-vdW": 1.19, "RPBE": 1.58, "range": "0.39 eV, 29% of their mean size (0.13 eV without RPBE)", "signs": "agree"}, "rates": {"about": "By transition-state theory, at kT/h over the highest in free energy of the top and the two sides, with no tunnelling, diffusion or count of equivalent paths. Where two fragments meet, a constant is per site, and is to be multiplied by both coverages. The adsorbate's atoms vibrate harmonically on a rigid slab, with imaginary modes and those under 50 cm⁻¹ raised to that, which understates the entropy of what is loosely bound. They leave out the layer's own vibrations and the entropy of its arrangements.", "°C": [200, 300, 400], "forward": {"rev-vdW-DF2_zero_point_change_to_the_top_eV": -0.06, "rev-vdW-DF2_prefactor_over_the_top_at_300_°C_per_s": "8.2e+10", "log10_rate_constant_per_s": {"rev-vdW-DF2": [-2.4, -0.1, 1.5], "r²SCAN+rVV10": [-1.5, 0.7, 2.2], "optB88-vdW": [-3.3, -0.8, 0.9], "RPBE": [-13.1, -8.9, -5.9], "range": [11.6, 9.6, 8.1], "range_without_RPBE": [1.8, 1.5, 1.3]}}, "backward": {"rev-vdW-DF2_zero_point_change_to_the_top_eV": -0.01, "rev-vdW-DF2_prefactor_over_the_top_at_300_°C_per_s": "1.1e+13", "log10_rate_constant_per_s": {"rev-vdW-DF2": [2.7, 4.5, 5.8], "r²SCAN+rVV10": [1.7, 3.7, 5.1], "optB88-vdW": [3.4, 5.2, 6.3], "RPBE": [3.3, 5.0, 6.2], "range": [1.7, 1.5, 1.2], "range_without_RPBE": [1.7, 1.5, 1.2]}}, "from_the_gas": {"about": "Of an ideal gas that is trapped at every collision, and then either leaves or takes this step, on 15 sites a nm². It assumes a free way to where the path begins, which may be a ready hole in the layer, so the real chance may be orders of magnitude lower.", "collisions_per_site_and_s_at_10_Pa": [12000.0, 11000.0, 10000.0], "log10_chance_per_collision_if_the_way_in_is_free": {"rev-vdW-DF2": [-15.1, -12.9, -11.4], "r²SCAN+rVV10": [-13.2, -11.4, -10.1], "optB88-vdW": [-15.5, -13.3, -11.7], "RPBE": [-29.9, -25.2, -21.8], "range": [16.7, 13.8, 11.7], "range_without_RPBE": [2.3, 1.9, 1.6]}}}, "in_rev-vdW-DF2": {"apart": {"CO2*": "it lies clear of the slab", "CO*": "C to 3 Rh", "O*": "O to 3 Rh"}, "along_the_path": {"before": {"eV_against_the_top_on_the_structures_mesh": -0.46, "parting_C2–O3_Å": 1.33, "bonded": "C to 1 Rh; O to 2 Rh"}, "top": {"eV_against_the_top_on_the_structures_mesh": 0.0, "parting_C2–O3_Å": 1.86, "bonded": "C to 1 Rh; O to 2 Rh"}, "after": {"eV_against_the_top_on_the_structures_mesh": -0.27, "parting_C2–O3_Å": 2.59, "bonded": "C to 1 Rh; O to 2 Rh"}}, "at_the_top": {"bonds_to_the_slab_Å": {"C2–Rh(s)": [1.95], "O3–Rh(s)": [1.96, 2.01]}, "own_bonds_Å": {"O1–C2": 1.16}, "bader_charge_e": -0.69, "bader_charges_e": {"O1": -1.08, "C2": 1.1, "O3": -0.72}, "work_function_eV": {"the_layer_alone": 6.87, "with_it": 7.05}, "wavenumbers_cm-1": "351i 76 170 272 354 409 441 568 1917", "to_the_nearest_spectators_Å": ["O3–C(l) 2.88", "O3–C(l) 2.90", "O3–C(l) 3.09"], "structure_Å": "O1 0.00 0.00 2.03; C2 -0.09 0.23 0.89; O3 -1.84 -0.05 0.31; Rh(s) 0.69 0.85 -0.78; Rh(s) -1.67 0.06 -1.64; Rh(s) -3.06 -1.63 0.09; C(l) -3.10 2.54 0.28; C(l) -2.08 -2.66 1.54; C(l) -4.48 -1.16 1.44"}}, "notes": ["CO2* is bound differently on the clean face (O to 1 Rh; C to 3 Rh; O to 2 Rh), so the two faces' values are of unlike states.", "In RPBE the reactant lies above the free molecule at this structure, so barriers and rates from that state mean little there."], "run_times": ["a search for a fragment's layers with the learned potential PET-MAD (116 atoms): 4,606 s on 16 vCPUs (AMD EPYC).", "anneals by molecular dynamics, and relaxations with a learned potential, and not DFT (92 atoms): 106 s on one shared H100.", "relaxations with a learned potential, and not DFT (92 atoms): 2 s on one shared H100.", "rev-vdW-DF2 relaxation of a slab in our DFT code, 4 runs (92 atoms): 141 to 341 s each on 16 vCPUs (AMD EPYC).", "rev-vdW-DF2 single point on a slab in our DFT code, with a search for lower electronic states, 3 runs (92 to 95 atoms): 31 to 668 s each on 16 vCPUs (AMD EPYC).", "a search for a fragment's poses with the learned potential PET-MAD (75 atoms): 389 s on 16 vCPUs (AMD EPYC).", "a search for a step's saddles with the learned potential PET-MAD, 2 runs (75 to 95 atoms): 442 to 2,532 s each on 16 vCPUs (AMD EPYC, Intel Xeon).", "a search for a fragment's poses among spectators with the learned potential PET-MAD (95 atoms): 534 s on 16 vCPUs (AMD EPYC).", "rev-vdW-DF2 search for a saddle and its ends in our DFT code, with the learned potential PET-MAD choosing the steps (95 atoms): 832 s on 16 vCPUs (AMD EPYC).", "r²SCAN+rVV10 single point on a slab in our DFT code, with a search for lower electronic states, 2 runs (92 to 95 atoms): 172 to 217 s each on 16 vCPUs (AMD EPYC).", "optB88-vdW single point on a slab in our DFT code, with a search for lower electronic states, 2 runs (92 to 95 atoms): 137 to 164 s each on 16 vCPUs (Intel Xeon).", "RPBE single point on a slab in our DFT code, with a search for lower electronic states, 2 runs (92 to 95 atoms): 66 to 92 s each on 16 vCPUs (AMD EPYC).", "rev-vdW-DF2 force constants of an adsorbate by finite differences in our DFT code (95 atoms): 375 s on 16 vCPUs (Intel Xeon)."]}